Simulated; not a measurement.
{"formula": "SiAsSe3", "space_group": "R-3", "property": "large polarons", "method": {"name": "r²SCAN+rVV10, by Fröhlich's model and Feynman's solution of it, from the band masses, the Born charges and the vibrations at Γ, with the response to a field in r²SCAN", "program": "dft", "known_error": "In our tests on six simple semiconductors and halides, the electrons' coupling lay within 20% of the value that follows from measurements in five (listed by Devreese, arXiv:cond-mat/0004497) and was half of it in CuCl (whose measured phonon we took from memory), and holes, edges of d or f bands and compounds of Pb, Bi or Po weren't tested."}, "notes": ["Spin–orbit coupling is left out. Where an edge is made of the levels of As or Se, other than s levels, it can change that carrier's mass severalfold, and the other values change with the mass.", "Masses are in electron masses, at the polar phonons' energy from each band edge, and α is the Fröhlich coupling. The model leaves out short-range forces, which can trap a carrier whatever its α.", "Here k is in the reciprocal vectors of the cell that is given.", "The remaining notes are on the crystal's structure and ground state.", "The gap in r²SCAN+rVV10 is typically 20 to 30% too narrow, by our tests."], "caution": "Some of these results are doubtful; see the notes after them.", "structure": {"cell": {"a": 6.425, "c": 21.658}, "sites": [["As", "6c", 0, 0, 0.1943], ["Si", "6c", 0, 0, 0.447], ["Se", "18f", -0.0115, 0.3287, 0.5893]], "relaxed_in": "r²SCAN+rVV10", "starting_structure": "a guess, made by putting other elements into a known structure and scaling its cell"}, "values": {"electron_frohlich_coupling": 0.889, "electron_polaron_binding_meV": 18, "electron_polaron_mass_m_e": 0.59, "hole_frohlich_coupling": 1.31, "hole_polaron_binding_meV": 27, "hole_polaron_mass_m_e": 1.0, "mean_longitudinal_polar_phonon_meV": 20}, "ground_state": {"method": "r²SCAN+rVV10", "program": "dft", "energy_above_hull_meV_per_atom": 66, "magnetic_order": "none"}, "notes_on_the_results": {"notes": ["ε∞ is 8.34 and ε₀ is 13.9, and 1/ε∞ − 1/ε₀, as a mean over directions, is 0.0444. The longitudinal polar modes that screen most lie between 8 and 52 meV. One mean stands for them only roughly.", "Electrons, at a point near k = (0.3, 0.25, 0.2): the conductivity mass is 0.50, and α uses ⟨√m⟩² = 0.52. Summed over the polar modes, α is 0.89, and with a mean phonon of 20 meV the length √(ħ/2mω) is 19.3 Å. The polaron is bound by 17.7 meV, and its mass is 0.59.", "Holes, at a point near k = (0.05, 0.03, 1.49): the conductivity mass is 0.72, and α uses ⟨√m⟩² = 1.1. Summed over the polar modes, α is 1.31, and with a mean phonon of 20 meV the length √(ħ/2mω) is 13.4 Å. The polaron is bound by 26.6 meV, and its mass is 1.0. With the band's anisotropy, the coupling adds to the polaron's mass, to first order, as α = 1.81 would in a round band. By direction and band, the masses run from about 0.29 to 3.3 or more, so one mass stands for them only roughly.", "Each band within 0.12 eV of an edge is calculated out to 0.4 Å⁻¹ from it, and interpolated smoothly between the calculated directions. The conductivity mass is from the carriers' mean squared speed in those bands, by Boltzmann's weights. Their kT is set to two fifths of the phonons' energy, so that a parabolic band's current would be carried at that energy.", "For the coupling and the range of masses, a band is taken as a parabola in each direction, which understates α and the polaron's mass where it flattens further out. Where it doesn't reach the phonons' energy, the parabola is fitted where it comes nearest to that, and is rough. In the coupling, a split-off band counts by its Boltzmann factor at 300 K, or is left out if it's over 0.04 eV away and flat in some direction. A polaron's mass is the conductivity mass times the factor that Feynman's whole solution gives for the ellipsoid that best fits its band.", "With so narrow a calculated gap, ε∞ and a light band's mass can be far off, and the polarons' values with them.", "The remaining notes are on the crystal's structure and ground state.", "The crystal's relaxation moved far from the starting structure."]}, "run_times": {"this_property": ["r²SCAN+rVV10 finite-difference Γ-point phonons with their ground state (10 atoms, 81 k-points): 67 s on 16 vCPUs (AMD EPYC).", "r²SCAN DFPT permittivity and Born charges with their ground state (10 atoms, 81 k-points, further k-points of its own for the field's response): 72 s on 16 vCPUs (AMD EPYC).", "r²SCAN+rVV10 single point with band energies, 2 runs (10 atoms, 50 k-points, bands at 393 k-points): 19 to 21 s each on 16 vCPUs (AMD EPYC).", "r²SCAN+rVV10 single point with band energies, 5 runs (10 atoms, 50 k-points): from 7 s (bands at 1 k-point) to 9 s (bands at 7 k-points) on 4 vCPUs (AMD EPYC), summing to 39 s.", "Together these used 50 vCPU-minutes."]}}